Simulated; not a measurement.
{"formula": "VBO3", "space_group": "R-3c", "property": "Bader charges", "method": {"name": "r²SCAN+U (U = 1 eV on V), with Bader's analysis of the density", "program": "our DFT code", "known_error": "In our tests on over 100 crystals, our DFT code's and VASP's mean charges of an element differed by 0.01 e in the median, and by about 0.3 e at most, in perchlorates, where our DFT code's match a calculation with all the electrons."}, "notes": ["A Bader charge is not an oxidation state: in a salt it's usually smaller, and in an alloy it also counts how the atoms share the space.", "Our own script averages the atoms' charges, and gives any maximum of the density on a bond between two like atoms of a non-metal or metalloid to those atoms.", "The remaining notes are on the crystal's structure and ground state.", "The measured crystal that matches it was made under high pressure, and may be only metastable at normal pressure.", "In our tests on oxides, the gap in r²SCAN with a U missed measured ones by 0.5 eV on average, and was about as often too wide as too narrow.", "r²SCAN+U can choose the wrong magnetic order, or give one to a crystal that really has none."], "values": {"mean_charges_e": {"V": 2.02, "B": 2.42, "O": -1.48}, "mean_basin_volumes_Å3": {"V": 7.9, "B": 1.4, "O": 11.9}}, "structure": {"cell": {"a": 4.628, "c": 14.55}, "sites": [["V", "6b", 0, 0, 0], ["B", "6a", 0, 0, 0.25], ["O", "18e", 0.2976, 0, 0.25]], "relaxed_in": "r²SCAN+U (U = 1 eV on V)", "starting_structure": "a measured one from the Crystallography Open Database"}, "ground_state": {"method": "r²SCAN+U", "program": "our DFT code", "energy_above_hull_meV_per_atom": 0, "magnetic_order": "ferromagnetic"}, "run_times": {"this_property": ["Our DFT code, r²SCAN+U single point with Bader charges (10 atoms, 8×8×8 k-mesh, spin-polarised): 14 s on 4 vCPUs (AMD EPYC)."]}}